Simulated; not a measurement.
{"formula": "Hf7TiO16", "space_group": "P1", "property": "point defect", "of": {"defect": "Dy on Hf's site", "site": ["Hf", "1a", 0.9709, 0.9864, 0.4948]}, "method": {"name": "HSE06 supercell at one k-point, with the atoms held where r²SCAN left them after a search in PBEsol, and corrected for its size, with the 4f electrons of Dy held in the core, as many as Dy³⁺ has", "program": "VASP 6.6.1, with our DFT code for the band gap and the permittivities, and pydefect 0.10.1 for the correction", "known_error": "This sort of defect wasn't checked systematically, but donors' levels deeper than 0.1 eV were 0.3 eV from measured ones on average, and anion vacancies' 0.5 eV; any level at which the 4f shell of Dy gains or loses an electron is missing, and so is any charge that needs one; it binds localised holes less deeply than our study in r²SCAN, by up to 2 eV in the widest gaps."}, "notes": ["VASP then ran HSE06 on three of the defect's structures and on the perfect cell, with the atoms held. Those are the states that were stable in r²SCAN or might become so, and the hybrid hasn't tested any other charge. The valence-band top is the perfect cell's highest level, moved by r²SCAN's step from its k-point to the true top, and the gap of 4.7 eV is HSE06's by our DFT code. These values leave out spin–orbit coupling, which hardly changes the ground state's gap.", "The 4f electrons of Dy are held in the core, so any band edge, level or trapping that they would bring is left out.", "This Dy has no valence electron left to give once the defect's charge is −1, so at +1 the further holes are on the host's atoms, some of which may have formed a new bond. Only the nearest neighbours are listed, so longer bonds may be left out.", "In such a compound of Ti, HSE06's gap may be too wide as well as too narrow, and the levels' depths err with it.", "The remaining notes are on the crystal's structure and ground state.", "In a wide-gap oxide of Ti, V, Nb, Ta, Mo or W, the gap in r²SCAN is typically 0 to 15% below the measured edge of absorption, by our tests."], "caution": "Some of these results are doubtful; see the notes after them.", "structure": {"cell": {"a": 7.06, "b": 7.124, "c": 7.235, "alpha": 118.87, "beta": 119.17, "gamma": 90.49}, "sites": [["Hf", "1a", 0, 0, 0], ["Hf", "1a", 0.0075, 0.5163, 0.0634], ["Hf", "1a", 0.0269, 0.5351, 0.5632], ["Hf", "1a", 0.4781, 0.4805, 0.4979], ["Hf", "1a", 0.4913, 0.5043, 0.9958], ["Hf", "1a", 0.5164, 0.0303, 0.5565], ["Hf", "1a", 0.9709, 0.9864, 0.4948], ["Ti", "1a", 0.5167, 0.0335, 0.071], ["O", "1a", 0.0901, 0.3517, 0.2545], ["O", "1a", 0.1578, 0.5201, 0.8902], ["O", "1a", 0.1704, 0.915, 0.8098], ["O", "1a", 0.2937, 0.1664, 0.6597], ["O", "1a", 0.3516, 0.706, 0.3921], ["O", "1a", 0.3646, 0.1249, 0.3001], ["O", "1a", 0.3793, 0.6273, 0.7487], ["O", "1a", 0.4819, 0.3355, 0.1593], ["O", "1a", 0.5891, 0.8594, 0.2433], ["O", "1a", 0.6491, 0.0246, 0.9026], ["O", "1a", 0.6568, 0.4096, 0.7998], ["O", "1a", 0.8001, 0.6686, 0.6678], ["O", "1a", 0.8363, 0.2129, 0.3938], ["O", "1a", 0.8638, 0.6293, 0.3029], ["O", "1a", 0.8755, 0.1294, 0.7555], ["O", "1a", 0.9851, 0.8443, 0.1669]], "relaxed_in": "r²SCAN", "starting_structure": "an ordered model of a disordered alloy, made by putting other elements into a structure from the Materials Project or the Crystallography Open Database and relaxing it with the learned potential PET-OMat"}, "values": {"host_band_gap_eV": 4.75, "stable_charges": [1, -1], "transition_levels": [{"charges": "+1/-1", "above_valence_band_eV": 0.82, "below_conduction_band_eV": 3.93}]}, "ground_state": {"method": "r²SCAN", "program": "our DFT code", "energy_above_hull_meV_per_atom": 38, "magnetic_order": "none"}, "notes_on_the_results": {"notes": ["Charges from +1 to −1 were calculated, in a supercell of 96 atoms whose images lie 10.1 Å apart. There, at one mean-value k-point, away from Γ, VASP relaxed ten defect structures with PBEsol, and then, with r²SCAN, the best at each charge that the defect held. A relaxation stops, often at its first step in the second functional, once it is predicted to gain under 4 meV more in the first or 8 meV in the second, and that gain is counted. One that runs out of steps may have up to 50 meV left. The size correction (after Kumagai and Oba) uses a static permittivity of 22 to 30 by axis. Of three sites it is on the one that is lowest at a charge of −1, by 0.13 and 0.13 eV in PBEsol. Its other charges were started only there, and on another site its levels may differ. Of the seven sites that Hf has, only three were calculated.", "As the Fermi level rises through the gap, the defect's charge goes from +1 to −1. (+1/−1) lies 0.82 eV above the valence-band top and 3.93 eV below the conduction-band bottom. It takes more than one electron at once (negative U), and there the charge 0 lies 0.12 eV higher.", "Counting from the valence-band top, the study from r²SCAN's energies, in the same gap, has (+1/0) unsettled at 0.47 eV; (0/−1) at 0.85 eV. That study's energy at a charge of 0 isn't plain r²SCAN's, whose self-interaction tends to spread a carrier. The trapped hole's energy is taken from its orbital, as calculated in the same structure without that carrier.", "At a charge of −1, it has 7 O at 2.14 to 2.43 Å, where Hf had 7 O at 2.02 to 2.33 Å. At a charge of +1, it has 7 O at 2.11 to 2.39 Å, where Hf had 7 O at 2.02 to 2.33 Å, and lies 0.3 Å off the site, and one O atom has moved 0.9 Å off its site.", "At a charge of +1, HSE06 leaves a force of 1.1 eV/Å, net of any in the perfect cell, on an atom, so that state might gain up to some tenths of an eV by relaxing. With self-interaction taken out, the study in r²SCAN traps a hole 0.85 eV from the valence-band top, at a charge of 0. Methods can differ by half an eV or more on such a carrier, even on one structure."]}, "run_times": {"this_property": ["Our DFT code, r²SCAN single point (24 atoms, 48 k-points): 14 s on 16 vCPUs (AMD EPYC).", "Our DFT code, HSE06 single point with band energies (24 atoms, 3×3×3 k-mesh, bands at 2 k-points): 3.2 min on 16 vCPUs (AMD EPYC).", "Our DFT code, r²SCAN single point with band energies (24 atoms, 4×4×4 k-mesh, bands at 4 k-points): 16 s on 16 vCPUs (AMD EPYC).", "Our DFT code, r²SCAN DFPT Γ-point phonons, permittivity and Born charges with their ground state (24 atoms, 48 k-points, further k-points of its own for the field's response): 3.3 min on 16 vCPUs (AMD EPYC).", "pydefect, finite-size charge corrections, 20 runs: 2 to 5 s each on 4 vCPUs, summing to 60 s.", "Its runs, timed or not, include those on the perfect crystal, and the semilocal search for the defect's structures."]}}